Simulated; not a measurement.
{"material": "amorphous Zr₅₈Hf₄₂ oxynitride with 30% N", "nominal_atomic_percent": {"Hf": 15.33, "N": 19.05, "O": 44.44, "Zr": 21.17}, "how_its_cells_were_made": "The learned potential PET-MAD-S 1.6 cooled 6 melts of about 101 atoms (starting temperature 4300 to 4500 K) at 94 to 300 K/ps, with its pressure corrected to DFT's, to 45% of their starting temperature, and then to 300 K in a few ps. VASP, in r²SCAN+rVV10 without spin, then relaxed each glass's atoms and volume at 0 K. Springs kept the hot anions from pairing. So fast a quench leaves more disorder than a real glass has, and the composition may really crystallise or unmix.", "cell": "Number 6 of 6. One cell's values scatter about the glass's.", "atoms_in_the_cell": {"Hf": 16, "N": 20, "O": 46, "Zr": 22}, "structure": {"method": "A learned potential's quench, last relaxed in r²SCAN+rVV10 by our DFT code.", "cubic_cell_side_angstrom": 10.914, "positions_angstrom": {"Hf": [[2.9, 3.02, 5.21], [10.06, 0.25, 9.04], [5.93, 3.34, 6.59], [0.5, 8.12, 2.84], [4.35, 0.83, 8.29], [1.73, 0.27, 3.38], [4.96, 9.11, 10.76], [5.01, 3.46, 10.23], [8.27, 4.07, 9.26], [9.31, 0.26, 3.38], [0.13, 3.07, 3.65], [3.08, 4.84, 2.17], [7.25, 9.69, 8.35], [7.34, 0.56, 0.42], [3.04, 6.71, 10.11], [8.85, 6.16, 3.3]], "N": [[2.22, 1.86, 8.33], [8.52, 10.25, 10.1], [1.18, 1.87, 5.09], [4.09, 7.07, 5.5], [2.17, 9.34, 2.39], [4.17, 1.82, 6.33], [4.95, 6.97, 10.9], [1.92, 6.87, 3.76], [2.9, 8.89, 10.4], [7.72, 7.39, 1.83], [3.11, 10.12, 7.67], [3.48, 7.42, 8.14], [0.01, 1.28, 2.57], [1.89, 4.58, 6.46], [5.06, 4.86, 2.64], [0.3, 1.07, 10.59], [0.42, 7.53, 6.8], [5.18, 9.5, 4.57], [5.49, 10.28, 1.4], [6.59, 4.77, 10.38]], "O": [[10.15, 4.79, 8.19], [5.72, 10.63, 7.02], [1.16, 3.9, 9.96], [7.85, 3.33, 7.4], [0.0, 9.85, 3.87], [6.88, 4.3, 4.91], [0.26, 3.81, 1.69], [10.13, 7.47, 4.41], [2.51, 10.17, 5.04], [2.44, 0.77, 1.3], [0.26, 10.21, 7.22], [4.43, 4.35, 5.43], [8.86, 8.53, 7.49], [3.99, 1.38, 10.28], [10.43, 2.0, 7.69], [0.32, 9.52, 9.57], [9.07, 2.4, 4.24], [5.55, 2.6, 8.53], [1.02, 6.7, 9.43], [8.24, 9.48, 4.39], [2.09, 6.01, 0.89], [7.9, 4.64, 2.36], [10.26, 4.87, 4.39], [9.63, 6.99, 10.33], [5.09, 7.45, 2.84], [6.94, 8.26, 10.0], [9.61, 0.25, 5.41], [5.77, 10.59, 9.56], [8.0, 6.01, 8.5], [6.0, 2.17, 0.65], [3.83, 4.93, 9.29], [5.64, 5.26, 7.38], [5.98, 1.46, 3.2], [10.39, 6.5, 1.96], [6.15, 8.1, 7.6], [3.43, 3.38, 0.83], [8.52, 2.01, 10.13], [7.27, 6.95, 4.35], [10.67, 9.05, 1.16], [8.13, 10.11, 1.89], [8.38, 0.34, 7.69], [9.52, 4.26, 10.8], [2.08, 3.95, 3.59], [3.54, 1.4, 3.62], [8.38, 1.68, 1.88], [6.86, 1.77, 5.53]], "Zr": [[6.13, 6.51, 9.01], [6.26, 5.98, 1.3], [5.21, 0.6, 4.97], [4.49, 1.18, 1.66], [0.8, 6.12, 5.26], [3.49, 8.39, 3.75], [7.26, 3.02, 3.41], [1.43, 10.0, 0.42], [9.87, 9.11, 5.8], [8.79, 8.53, 0.4], [0.11, 5.57, 0.22], [5.53, 5.92, 4.46], [1.66, 8.67, 8.26], [1.74, 0.5, 6.64], [6.76, 8.86, 3.17], [3.65, 5.7, 7.06], [4.54, 8.82, 6.68], [9.93, 6.81, 8.3], [10.0, 2.38, 0.76], [2.08, 2.14, 10.45], [8.81, 1.8, 6.38], [0.87, 3.53, 7.97]]}}, "density": {"method": "The volume that VASP's r²SCAN+rVV10 gave after the learned potential's quench.", "known_error": "It was 4% from the measured density (root mean square) in 45 oxide glasses and dense films.", "g_per_cm3": 7.51}, "thermal_conductivity": {"method": "Calculated by the harmonic theory of Allen and Feldman, in r²SCAN+rVV10 without spin, by our plane-wave PAW DFT code. That relaxed the cell's atoms again at its volume, to 0.003 eV/Å, and found its force constants by perturbation theory, at 500 eV and Γ. They were interpolated to 4×4×4 wavevectors, with the long-ranged forces of the Born charges. A mode's diffusivity sums its couplings to the others by the heat flux, and we gave that sum's delta function a Gaussian's standard deviation of 1.1 meV, which is four spacings of the lower half of the modes. The modes have Bose–Einstein statistics, and the structure is frozen at every temperature. Anharmonicity, the long free paths of sound waves, any electrons' heat and a film's interfaces are left out.", "known_error": "It usually reads low, and it failed its check on films. For about 55 bulk oxide glasses at room temperature, it gave a median 0.8 of the measured value, and 0.65 to 1.1 for eight in ten. About a quarter of those were measured as diffusivities, which we multiplied by our own heat capacities. For 19 oxide and nitride films the median was 0.8 too, but that range was 0.5 to 1.6, and it predicted the changes between one laboratory's films no better than assuming none. In–Zn and In–Ga–Zn oxides read 0.45 to 0.75, and no oxide of Hf or Zr could be checked. Other temperatures are nearly unchecked, and the cold values can be much lower still, as Si₃N₄'s was at 100 K.", "at_300_k_w_per_m_k": 0.938, "along_x_y_and_z_at_300_k_w_per_m_k": [0.946, 0.929, 0.938], "by_temperature_w_per_m_k": {"100 K": 0.453, "150 K": 0.636, "200 K": 0.771, "250 K": 0.869, "300 K": 0.938, "400 K": 1.02, "500 K": 1.07, "600 K": 1.1}}, "dielectric_response": {"method": "Perturbation theory in r²SCAN+rVV10 by our DFT code, on a shifted 2×2×2 mesh, with the ions' part from the harmonic modes at Γ. One soft mode can dominate that part in a cell.", "known_error": "These weren't themselves checked against measurements. In 356 oxide cells both constants were a median 2% above those of a method in VASP, whose static constant erred by about 25% against measured oxides. That one was 1.6 to 1.8 times too high for five of nine films with much La or Zr, and only 0.4 to 0.6 of the four highest measured constants, those of Nb₂O₅, SrTa₂O₆, LaLuO₃ and a bismuth borate.", "electronic_dielectric_constant": 5.74, "static_dielectric_constant": 25.8, "mean_born_charges_e": {"Hf": 5.02, "N": -3.34, "O": -2.71, "Zr": 5.06}}, "notes_on_the_results": {"remarks": ["1 of the 6 melts showed Bragg peaks at first, and ended amorphous only when cooled again, faster."]}, "run_times": ["r²SCAN+rVV10 relaxation, perturbation theory with a field and Allen–Feldman sums in our DFT code (104 atoms): 766 s on 16 vCPUs (AMD EPYC)."]}